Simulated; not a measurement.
{"formula": "HfFeRuAl", "space_group": "F-43m", "property": "relaxed structure and formation energy", "method": {"name": "r²SCAN", "program": "dft", "known_error": "On magnetic metals in our tests, it missed measured formation enthalpies by 0.08 eV per atom and volumes by 2% on average. Its competing phases and elements may have used any of our builds. Put on one zero, their energies agreed within 0.13 meV per atom in nine of ten, but about one magnetic run in fifty ended in another state."}, "notes": ["A learned potential took the relaxation's first steps, and DFT finished it. No distortion of lower symmetry was looked for, except any that an order of spins or orbitals brings, so the crystal may be unstable against one.", "The values with spin–orbit coupling rest on a further run, with no atom moved and the spins started along c. All the others leave it out.", "The hull is built from a list of measured and predicted phases of these elements, in the same method. Most of those were relaxed by a learned potential and then loosely by DFT, which in a few left the potential's cell as it was.", "In our tests the cohesive energies of 22 transition metals missed by 0.4 eV per atom on average, and a compound carries its elements' errors in proportion.", "The states at the Fermi level are averaged over about 0.1 eV.", "Our list of phases has no other structure of this formula, so none was compared.", "r²SCAN puts the magnetic metals Cr, Fe and Co too low in energy beside many of their compounds, so one that has been made can seem unstable, most of all where that element is among its competing phases. In our tests, the formation energies of CoSb, Co₂P, Zr₂Co, HfCo₂, FeGe, FeSi and Cr₃Si lay about 0.1 to 0.2 eV per atom above measured ones, but those of Pt's alloys with Cr or Fe (CrPt₃, FePt, FePt₃ and Fe₃Pt) lay about as far below.", "r²SCAN can give a metal moments that are too large, or that the real one lacks, and can choose the wrong order."], "caution": "Some of these results are doubtful; see the notes after them.", "values": {"formation_energy_eV_per_atom": -0.483, "energy_above_hull_meV_per_atom": 116, "cohesive_energy_eV_per_atom": 5.71, "band_gap_eV": 0.0, "states_at_fermi_level_per_eV_per_atom": 0.18, "unenhanced_sommerfeld_coefficient_mJ_per_K2_per_mol_of_atoms": 0.41, "density_g_per_cm3": 10.21, "volume_Å3_per_atom": 14.74, "magnetic_order": "antiferromagnetic", "kind_of_order_is_decided_in_this_method": true, "net_moment_μB_per_formula_unit": 0.0, "formation_energy_with_spin_orbit_eV_per_atom": -0.488, "band_gap_with_spin_orbit_eV": 0.0, "states_at_fermi_level_with_spin_orbit_per_eV_per_atom": 0.17, "dimensions_of_bonding": 3, "is_polar": false, "nearest_neighbours_Å": {"Fe–Al": 2.68, "Hf–Fe": 2.68, "Ru–Al": 2.68}, "neighbours": {"Hf": "4 Fe at 2.68 Å, 4 Ru at 2.68 Å and 6 Al at 3.09 Å", "Fe": "4 Hf at 2.68 Å, 4 Al at 2.68 Å and 6 Ru at 3.09 Å", "Ru": "4 Al at 2.68 Å, 4 Hf at 2.68 Å and 6 Fe at 3.09 Å", "Al": "4 Fe at 2.68 Å, 4 Ru at 2.68 Å and 6 Hf at 3.09 Å"}, "lowest_mixture_of_other_formulas": [{"formula": "RuAl2", "space_group": "Fddd", "share_of_atoms": 0.321, "formation_energy_eV_per_atom": -0.769, "structure_is_from": "the Materials Project"}, {"formula": "HfFe2", "space_group": "Fd-3m", "share_of_atoms": 0.321, "formation_energy_eV_per_atom": -0.256, "structure_is_from": "the Materials Project"}, {"formula": "Hf5Ru6Al", "space_group": "Immm", "share_of_atoms": 0.286, "formation_energy_eV_per_atom": -0.861, "structure_is_from": "Alexandria"}, {"formula": "Hf2Fe3Al", "space_group": "P6_3/mmc", "share_of_atoms": 0.071, "formation_energy_eV_per_atom": -0.335, "structure_is_by_analogy": true}], "energy_above_that_mixture_meV_per_atom": 116}, "structure": {"cell": {"a": 6.178}, "sites": [["Hf", "4a", 0, 0, 0], ["Fe", "4c", 0.25, 0.25, 0.25], ["Ru", "4d", 0.75, 0.75, 0.75], ["Al", "4b", 0.5, 0.5, 0.5]], "relaxed_in": "r²SCAN", "before_relaxation": {"source": "a calculated one from the Open Quantum Materials Database", "space_group": "F-43m", "cell": {"a": 6.16}, "sites": [["Hf", "4a", 0, 0, 0], ["Fe", "4c", 0.25, 0.25, 0.25], ["Ru", "4d", 0.75, 0.75, 0.75], ["Al", "4b", 0.5, 0.5, 0.5]]}}, "notes_on_the_results": {"notes": ["The formation energy is relative to hcp Hf, ferromagnetic bcc Fe, hcp Ru and fcc Al.", "A non-collinear magnetic order, of which none was calculated, is likely to be lower.", "In its magnetic order, a distortion strains the crystal by up to 2.8%, which is averaged out in the structure that is given.", "It has no gap, as the valence and conduction bands overlap, by at least 0.38 eV.", "With spin–orbit coupling it has no gap, as the valence and conduction bands overlap by at least 0.36 eV. Without it there is none, as they overlap by at least 0.38 eV. The two overlaps come from different k-points, so a change in them needn't all be the coupling's."]}, "run_times": {"relaxation_and_ground_state": ["The learned potential PET-OMat, first guess at the structure, which DFT may not use (4 atoms): 10 s on 4 vCPUs (AMD EPYC).", "r²SCAN single point, 5 runs: from 6 s (4 atoms, 9×9×9 k-mesh, light settings) to 29 s (8 atoms, 432 k-points, spin-polarised, light settings) on 4 vCPUs, summing to 58 s.", "r²SCAN single point, 5 runs (spin-polarised): from 10 s (16 atoms, 256 k-points, light settings) to 34 s (16 atoms, 392 k-points) on 16 vCPUs (AMD EPYC), summing to 1.7 min.", "r²SCAN relaxation (4 atoms, 9×9×9 k-mesh, spin-polarised, 4 steps): 17 s on 4 vCPUs (Intel Xeon).", "r²SCAN relaxation (16 atoms, 200 k-points, spin-polarised, 5 steps): 32 s on 16 vCPUs (AMD EPYC).", "r²SCAN single point, 5 runs (spin-polarised, light settings): from 19 s (4 atoms, 864 k-points) to 68 s (8 atoms, 512 k-points) on 4 vCPUs, summing to 2.9 min.", "r²SCAN relaxation, 3 runs (spin-polarised): from 41 s (4 atoms, 15×15×15 k-mesh, 4 steps) to 2.4 min (8 atoms, 392 k-points, 6 steps) on 16 vCPUs (AMD EPYC), summing to 3.9 min.", "r²SCAN relaxation (4 atoms, 8×8×8 k-mesh, spin-polarised, 7 steps): 1.8 min on 4 vCPUs (AMD EPYC).", "r²SCAN single point with band energies, 4 runs (16 atoms, 392 k-points, spin-polarised): from 42 s (bands at 13 k-points) to 2.6 min (bands at 302 k-points) on 16 vCPUs (AMD EPYC), summing to 5.1 min.", "r²SCAN single point with density of states (16 atoms, 75 k-points, 600-point k-mesh for the density of states, spin-polarised): 26 s on 16 vCPUs (AMD EPYC).", "r²SCAN+SOC single point with density of states (16 atoms, 75 k-points, 600-point k-mesh for the density of states): 63 s on 16 vCPUs (AMD EPYC).", "r²SCAN+SOC single point with band energies (16 atoms, 75 k-points, bands at 11 k-points): 40 s on 16 vCPUs (AMD EPYC).", "Together these used 4.0 vCPU-hours."]}}